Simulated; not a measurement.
{"formula": "MgHg3S4", "space_group": "P-43m", "property": "point defect", "of": {"defect": "Li on Hg's site"}, "method": {"name": "r²SCAN+rVV10 supercell at one k-point, searched from several starting structures in PBEsol, corrected for its size, and set against HSE06's band edges", "program": "VASP 6.6.1, with our DFT code for the band edges and the permittivity, and pydefect 0.10.1 for the correction", "known_error": "Twenty-four acceptors' levels were 0.26 eV from measured ones on average, and mostly too deep; formation energies were 0.5 eV off for Schottky and Frenkel pairs, nearly all in halides, and a like calculation of neutral oxygen vacancies was 0.8 eV off."}, "notes": ["Charges from +1 to −1 were calculated, in a supercell of 48 atoms whose images lie 10.1 Å apart. There, at one mean-value k-point, away from Γ, VASP relaxed ten defect structures with PBEsol, and then, with r²SCAN+rVV10, the best at each charge that the defect held. A relaxation stops, often at its first step in the second functional, once it is predicted to gain under 4 meV more in the first or 8 meV in the second, and that gain is counted. One that runs out of steps may have up to 50 meV left. The size correction (after Kumagai and Oba) uses a static permittivity of 16.6.", "This Li has no valence electron left to give once the defect's charge is −1, so at +1 the further holes are on the host's atoms. Only the nearest neighbours are listed, so longer bonds may be left out.", "The remaining notes are on the crystal's structure and ground state.", "Without spin–orbit coupling, a narrow gap in r²SCAN+rVV10 of a compound of Sb, Te, Hg or Tl can be too wide as well as too narrow."], "caution": "Some of these results are doubtful; see the notes after them.", "values": {"host_band_gap_eV": 1.37, "stable_charges": [1, -1], "transition_levels": [{"charges": "+1/-1", "above_valence_band_eV": 0.29, "below_conduction_band_eV": 1.07}], "formation_energy_with_fermi_level_at_valence_band_top_eV": {"+1": 0.47, "-1": 1.06}, "formation_energy_with_fermi_level_in_mid_gap_eV": 0.37, "growth_for_these_energies": {"favours_the_defect": "most", "chemical_potentials_from_elements_at_0_K_eV": {"Li": -2.26, "Hg": -0.47}, "in_equilibrium_with": ["the phases into which the crystal would decompose, in its place", "solid HgS from the Materials Project", "solid MgS from the Materials Project", "solid Li₂S from the Materials Project", "solid MgS₂ (structure by analogy)"]}}, "structure": {"cell": {"a": 5.83}, "sites": [["Mg", "1a", 0, 0, 0], ["Hg", "3c", 0, 0.5, 0.5], ["S", "4e", 0.2422, 0.2422, 0.2422]], "relaxed_in": "r²SCAN+rVV10", "starting_structure": "a calculated one from the Alexandria database"}, "ground_state": {"method": "r²SCAN+rVV10", "program": "our DFT code", "energy_above_hull_meV_per_atom": 54, "magnetic_order": "none"}, "notes_on_the_results": {"notes": ["Aligned by the mean electrostatic potential, HSE06's valence-band top lies 0.35 eV below r²SCAN+rVV10's, and its conduction-band bottom 0.26 eV above r²SCAN+rVV10's, whose gap is 0.76 eV with the supercell's settings. These values leave out spin–orbit coupling, which narrows the ground state's gap by 0.03 eV. Unless it is said below, a deep level stays put while those edges move, so its depth changes by that edge's shift.", "The level (+1/−1) takes more than one electron at once (negative U), and there the charge 0 lies 0.25 eV higher by a hydrogen-like estimate.", "At a charge of −1, it has 4 S at 2.43 Å, where Hg had 4 S at 2.55 Å. At a charge of +1, it has 4 S at 2.31 to 2.43 Å, where Hg had 4 S at 2.55 Å, and lies 0.4 Å off the site, and 2 S atoms have moved 1.0 to 1.1 Å off their sites, and two S have formed a bond of 2.11 Å.", "These energies put the crystal 54 meV per atom above its competing phases of other formulas, so it is taken as level with them, which narrows the chemical potentials' range or fixes them.", "With the Fermi level less than 0.31 eV below the conduction-band bottom its energy is below zero, so it would form until it had pushed the Fermi level back. No growth is in equilibrium with so unstable a crystal. Its own atoms' chemical potentials are on average 0.05 eV higher than those that are used, and one element's may be many times that, which would shift the formation energies, but not the levels."]}, "run_times": {"this_property": ["Our DFT code, r²SCAN single point, 2 runs (8 atoms): 7 s (54 k-points) and 13 s (256 k-points) on 4 vCPUs (Intel Xeon).", "Our DFT code, r²SCAN single point with band energies, 2 runs (8 atoms, 108 k-points): 5 s (bands at 3 k-points) and 9 s (bands at 51 k-points) on 4 vCPUs.", "Our DFT code, HSE06 single point (8 atoms, 5×5×5 k-mesh): 22 s on 16 vCPUs (AMD EPYC).", "Our DFT code, r²SCAN single point with band energies (8 atoms, 5×5×5 k-mesh, bands at 4 k-points): 6 s on 4 vCPUs (AMD EPYC).", "Our DFT code, r²SCAN DFPT Γ-point phonons, permittivity and Born charges with their ground state (8 atoms, 108 k-points, 9×9×9 k-mesh for the density and further k-points of its own for the field's response): 50 s on 16 vCPUs (AMD EPYC).", "pydefect, finite-size charge corrections, 12 runs: 2 to 3 s each on 4 vCPUs, summing to 30 s.", "Its runs, timed or not, include those on the perfect crystal, and any on an element, but not those behind its hull of competing phases."]}}